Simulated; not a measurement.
{"formula": "CsNaTlBr3", "space_group": "P2_1/m", "property": "effective masses", "method": {"name": "r²SCAN+rVV10 without spin–orbit coupling or phonons, as the bare bands' conductivity masses, averaged over each edge's carriers at 300 K", "program": "The DFT code and BoltzTraP2 26.3.1"}, "notes": ["A carrier's mass is the harmonic mean over directions.", "The distance to the next band is the least at one k-point, among the states within 0.1 eV of the edge.", "Spin–orbit coupling on its heavy atoms can change the masses markedly.", "Coordinates of k are in the reciprocal axes of the conventional cell.", "The remaining notes are on the crystal's structure and ground state.", "Without spin–orbit coupling, the gap in r²SCAN+rVV10 of a halide of Tl or Pb is typically about 10% too narrow.", "With spin–orbit coupling a gap in r²SCAN+rVV10 is usually too narrow, so it needn't be nearer the real one than the gap without."], "caution": "Some of these results are doubtful; see the notes after them.", "structure": {"cell": {"a": 8.379, "b": 5.283, "c": 10.36, "beta": 113}, "sites": [["Cs", "2e", 0.1792, 0.25, 0.2573], ["Na", "2e", 0.1786, 0.25, 0.6336], ["Tl", "2e", 0.5985, 0.25, 0.1147], ["Br", "2e", 0.1511, 0.25, 0.8972], ["Br", "2e", 0.5513, 0.25, 0.7756], ["Br", "2e", 0.8096, 0.25, 0.4663]], "relaxed_in": "r²SCAN+rVV10", "starting_structure": "a calculated one from the Alexandria database"}, "values": {"electron_mass_mₑ": 0.93, "electron_masses_by_direction_mₑ": {"along b": 0.51, "at 10° from the normal to the bc plane": 1.0, "at 10° from c": 4.0}, "electron_density_of_states_mass_mₑ": 1.7, "effective_density_of_conduction_states_at_300_K_per_cm3": 5.4e+19, "conduction_bottom_at": "zone-boundary point k = (0.5, 0, −0.5)", "distance_to_the_next_conduction_band_eV": 0.04, "hole_mass_mₑ": 3.4, "hole_masses_by_direction_mₑ": {"along b": 1.8, "along a": 3.9, "normal to the ab plane": 15}, "hole_density_of_states_mass_mₑ": 5.7, "effective_density_of_valence_states_at_300_K_per_cm3": 3.4e+20, "valence_top_at": "near k = (0, 0.32, 0.5)", "distance_to_the_next_valence_band_eV": 0.0}, "ground_state": {"method": "r²SCAN+rVV10", "program": "dft", "energy_above_hull_meV_per_atom": 60, "magnetic_order": "none"}, "notes_on_the_results": {"notes": ["The remaining notes are on the crystal's structure and ground state.", "The crystal's relaxation moved far from the starting structure."], "on_the_method": {"known_error": "We have no test on bands as narrow as its holes', whose masses depend strongly on the functional, and whose real carriers often hop as small polarons."}}, "run_times": {"this_property": ["r²SCAN+rVV10 single point with band energies, 6 runs (12 atoms, 24 k-points): from 7 s (bands at 42 k-points) to 29 s (bands at 253 k-points) on 16 vCPUs, summing to 89 s.", "r²SCAN+rVV10 single point with band energies (12 atoms, 24 k-points, bands at 1 k-point): 3 s on 4 vCPUs (AMD EPYC).", "BoltzTraP2, band interpolation and Boltzmann transport (12 atoms, 5 bands, 766 irreducible k-points): 18 s on 4 vCPUs (Intel Xeon).", "Together these used 25 vCPU-minutes."]}}